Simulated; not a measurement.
{"formula": "RbNiRhF6", "space_group": "P312", "property": "magnetic ground state among collinear orders", "method": {"name": "r²SCAN+U (U = 2.4 eV on Ni)", "program": "dft", "known_error": "On oxides and halides with a U in our tests, it told rightly whether a magnet has a net moment or is an antiferromagnet in 158 of 184, missed measured ordered moments by 0.3 μB on average, and gave an order to 10 of 11 that really have none. Its competing phases and elements may have used any of our builds. Put on one zero, their energies agreed within 0.13 meV per atom in nine of ten, but about one magnetic run in fifty ended in another state."}, "notes": ["The moments are spins alone, and a site's is that within a sphere whose radius is about 0.4 of its atom's shortest bond.", "In our tests on five chlorides and bromides, the gap in r²SCAN with a U was up to 1.5 eV too narrow. We have tested no fluoride, whose gap may be several eV too narrow."], "caution": "Some of these results are doubtful; see the notes after them.", "values": {"magnetic_order": "ferromagnetic", "kind_of_order_is_decided_in_this_method": false, "net_moment_μB_per_formula_unit": 2.0, "magnetisation_T": 0.16, "site_moments_μB": {"Ni": 1.75, "F": 0.03}}, "structure": {"cell": {"a": 5.275, "c": 6.206}, "sites": [["Rb", "1a", 0, 0, 0], ["Ni", "1d", "1/3", "2/3", 0.5], ["Rh", "1f", "2/3", "1/3", 0.5], ["F", "6l", 0.3642, 0.0045, 0.6743]], "relaxed_in": "r²SCAN+U (U = 2.4 eV on Ni)", "starting_structure": "a calculated one from the Alexandria database"}, "ground_state": {"method": "r²SCAN+U", "program": "dft", "energy_above_hull_meV_per_atom": 5}, "notes_on_the_results": {"notes": ["The lowest orders that were compared lie within 1 meV per magnetic atom of each other, so in this method the crystal would order only below about 10 K, if at all, unless other pairs of spins couple more strongly.", "The magnetic order is undecided, since the lowest states are too close to rank with confidence. One of them has opposed spins and no net moment, and the values are for another.", "This is the lowest state found from five collinear starts. With the full k-points, and relaxed only where that promised a gain, the best other state, in which the share of Ni–Ni pairs that are opposed is none at 5.27 Å and all at 6.21 Å, lies within 0.1 meV per Ni of it."]}}